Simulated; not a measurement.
{"formula": "MgV2O6", "space_group": "Pbcn", "property": "electronic permittivity and Born charges", "method": {"name": "HSE06 perturbation theory, with the ions held, on the structure from r²SCAN", "program": "dft", "known_error": "In our tests of HSE06 on 19 crystals without moments, the electronic permittivity was typically 2% from the measured one, and at worst 35% too low."}, "notes": ["The indices and the reflectance, at normal incidence, hold well below the gap and above the vibrations, and the polarisability is by Clausius and Mossotti's relation. A single permittivity is a mean over directions, and the single index and the reflectance follow from the mean electronic permittivity. The principal indices are listed lowest first, and the birefringence is their spread.", "Tensors have x along a and y in the plane of a and b, and a Born tensor is that of the atom at its site's listed position, with a row for each direction of the field. An element's sites are numbered in the structure's order.", "The structure's stability wasn't tested in HSE06.", "The remaining notes are on the crystal's structure and ground state.", "A real form can lie above another if it is made at high pressure or temperature. DFT can also misrank two forms, as r²SCAN puts rutile above anatase, and hcp Co above bcc.", "In our tests on thirteen oxides of pentavalent V, the gap in r²SCAN was from 13% narrower than the measured one to 30% wider, and more often wider."], "caution": "The crystal's structure or ground state is in some doubt; see the notes after the results.", "structure": {"cell": {"a": 13.548, "b": 5.57, "c": 4.8}, "sites": [["Mg", "4c", 0, 0.1825, 0.25], ["V", "8d", 0.1624, 0.3154, 0.7452], ["O", "8d", 0.0837, 0.1219, 0.6022], ["O", "8d", 0.0986, 0.401, 0.0476], ["O", "8d", 0.2464, 0.3617, 0.4021]], "relaxed_in": "r²SCAN", "starting_structure": "a calculated one from the Materials Project"}, "values": {"electronic_permittivity": 5.1, "refractive_index": 2.26, "principal_refractive_indices": [2.175, 2.212, 2.383], "birefringence": 0.208, "reflectance_below_the_gap": 0.149, "electronic_polarisability_Å3_per_formula_unit": 12.5, "electronic_permittivity_tensor": [[4.73, 0, 0], [0, 4.89, 0], [0, 0, 5.68]], "born_charges_e": [{"site": "Mg", "mean": 2.87, "tensor": [[3.84, 0, 0.11], [0, 2.36, 0], [-0.05, 0, 2.42]]}, {"site": "V", "mean": 5.35, "tensor": [[4.39, 0.06, 0.31], [-1.5, 5.18, 1.07], [0.23, -0.52, 6.47]]}, {"site": "O1", "mean": -2.05, "tensor": [[-2.46, -1.27, -0.87], [-1.06, -2.0, -0.75], [-0.86, -0.55, -1.67]]}, {"site": "O2", "mean": -2.4, "tensor": [[-1.69, -0.1, 0.61], [0.17, -2.18, -1.24], [0.88, -1.15, -3.33]]}, {"site": "O3", "mean": -2.34, "tensor": [[-2.15, 1.08, 1.09], [1.67, -2.18, -0.67], [1.43, -0.42, -2.69]]}]}, "ground_state": {"method": "r²SCAN", "program": "dft", "energy_above_hull_meV_per_atom": 21, "magnetic_order": "none"}, "notes_on_the_results": {"notes": ["The remaining notes are on the crystal's structure and ground state.", "The crystal lies 21 meV per atom above another structure of this formula, one built by analogy with a form of NiV₂O₆, in space group C2/c."]}, "run_times": {"this_property": ["HSE06 single point (36 atoms, 12 k-points): 27 s on 16 vCPUs (AMD EPYC).", "HSE06 DFPT permittivity and Born charges with their ground state (36 atoms, 12 k-points): 11 min on 16 vCPUs (AMD EPYC).", "Together these used 3.0 vCPU-hours."]}}